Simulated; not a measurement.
{"formula": "BaTiO3", "space_group": "R3m", "property": "point defect", "of": {"defect": "F on O's site"}, "method": {"name": "HSE06 supercell at one k-point, with the atoms relaxed from where r²SCAN left them after a search in PBEsol, and corrected for its size, with r²SCAN's changes of energy in a larger supercell of 130 atoms", "program": "VASP 6.6.1, with our DFT code for the band gap and the permittivities, and pydefect 0.10.1 for the correction", "known_error": "Twenty donors' levels were 0.13 eV from measured ones on average, but the eight deeper than 0.1 eV were 0.3 off and the worst 1.2; those tests had no larger supercell and no relaxation in the hybrid."}, "notes": ["Charges from +1 to −1 were calculated, in a supercell of 60 atoms whose images lie 9.8 Å apart. There, at one mean-value k-point, away from Γ, VASP relaxed eight defect structures with PBEsol, and then, with r²SCAN, the best at each charge that the defect held. A relaxation stops, often at its first step in the second functional, once it is predicted to gain under 4 meV more in the first or 8 meV in the second, and that gain is counted. One that runs out of steps may have up to 50 meV left. The size correction (after Kumagai and Oba) uses a static permittivity of 24 to 46 by axis.", "Only the nearest neighbours are listed, so longer bonds may be left out.", "In such a compound of Ti, HSE06's gap may be too wide as well as too narrow, and the levels' depths err with it.", "The remaining notes are on the crystal's structure and ground state.", "The gap in r²SCAN is typically 20 to 30% too narrow, by our tests."], "caution": "Some of these results are doubtful; see the notes after them.", "structure": {"cell": {"a": 5.68, "c": 6.994}, "sites": [["Ba", "3a", 0, 0, 0], ["Ti", "3a", 0, 0, 0.4865], ["O", "9b", 0.1635, 0.8365, 0.3496]], "relaxed_in": "r²SCAN", "starting_structure": "a measured one from the Crystallography Open Database"}, "values": {"host_band_gap_eV": 4.2, "stable_charges": [1, 0], "further_charges_may_be_stable": true, "transition_levels": [{"charges": "+1/0", "above_valence_band_eV": 3.47, "below_conduction_band_eV": 0.73}], "capture_of_a_carrier": {"charge_before": 0, "captures": "hole", "zero_phonon_line_eV": 3.47, "relaxation_energy_eV": 1.12, "mean_phonon_energy_meV": 76, "huang_rhys_factor": 14.7, "classical_barrier_to_nonradiative_capture_eV": 1.23, "emission_peak_if_radiative_eV": 2.35, "emission_width_at_300_K_eV": 0.72}}, "ground_state": {"method": "r²SCAN", "program": "our DFT code", "energy_above_hull_meV_per_atom": 0, "magnetic_order": "none"}, "notes_on_the_results": {"notes": ["VASP then relaxed the perfect cell and two of the defect's structures in HSE06, on the same lattice. The perfect cell's atoms moved by up to 0.03 Å, which gained 0.13 eV, and the defect's structures were given the same moves beforehand. The valence-band top is the perfect cell's highest level, moved by r²SCAN's step from its k-point to the true top. The gap of 4.20 eV is HSE06's by our DFT code on r²SCAN's structure, plus the 0.24 eV by which relaxing widened it at the cell's k-point.", "With r²SCAN, VASP also relaxed the states that are stable or nearly so in a larger supercell, of 130 atoms whose images lie 12.7 Å apart, and corrected them likewise. That changed their energies by +0.02 eV at +1 and −0.14 eV at 0. HSE06 wasn't run in that cell, and its energies at those charges are given the same changes. A still larger cell might move a level by up to as much again, either way.", "As the Fermi level rises through the gap, the defect's charge goes from +1 to 0. (+1/0) lies 3.47 eV above the valence-band top and 0.73 eV below the conduction-band bottom. No negative state was found to be stable in the gap (but no starting structure put a second electron into the first one's distortion).", "Counting from the valence-band top, the study from r²SCAN's energies, in HSE06's gap of 3.96 eV on r²SCAN's structure, has (+1/0) at 3.53 eV. That study's energy at a charge of 0 isn't plain r²SCAN's, whose self-interaction tends to spread a carrier. The trapped electron's energy is taken from its orbital, as calculated in the same structure without that carrier.", "At a charge of +1, it has 2 Ti at 2.19 to 2.24 Å and 4 Ba at 2.78 to 2.92 Å, where O had 2 Ti at 1.84 to 2.20 Å and 4 Ba at 2.76 to 2.94 Å. At a charge of 0, with one unpaired electron and 81% of the atoms' spin on one Ti, it has 2 Ti at 2.14 to 2.25 Å and 4 Ba at 2.82 to 2.91 Å, where O had 2 Ti at 1.84 to 2.20 Å and 4 Ba at 2.76 to 2.94 Å.", "The defect's own relaxation in HSE06 gained 0.04 eV at +1 and 0.08 eV at 0. With self-interaction taken out, the study in r²SCAN traps an electron 0.44 eV from the conduction-band bottom, at a charge of 0. Methods can differ by half an eV or more on such a carrier, even on one structure.", "At a charge of 0 the defect can capture a hole from the valence-band top, which frees 3.47 eV. The atoms then move, by 1.7 amu^½ Å in mass-weighted distance, and give 1.12 eV to phonons, so the emission peaks at 2.35 eV. Of that relaxation, 0.36 eV is the correction for the cell's size, mostly for the ions' polarisation beyond it. The motion and its forces are only those within the cell. By the forces that set off that motion, the phonons' mean energy is 76 meV, and so the Huang–Rhys factor is 15. That makes the band 0.69 eV wide at half its height in the cold, and 0.72 eV at 300 K. The two states' parabolas cross 1.2 eV up, which is the classical barrier to capture without light. Any error in HSE06's gap passes into these energies. Stiff modes rule the phonons' mean energy, so the Huang–Rhys factor is a lower bound. In our one test, HSE06 put the emission of C in GaN 0.6 eV too low."]}, "run_times": {"this_property": ["Our DFT code, r²SCAN single point, 2 runs (5 atoms): 6 s (128 k-points) and 8 s (9×9×9 k-mesh) on 4 vCPUs (AMD EPYC).", "Our DFT code, HSE06 single point with band energies (5 atoms, 128 k-points, bands at 2 k-points): 14 s on 16 vCPUs (AMD EPYC).", "Our DFT code, r²SCAN single point with band energies (5 atoms, 250 k-points, bands at 4 k-points): 6 s on 4 vCPUs (AMD EPYC).", "Our DFT code, r²SCAN DFPT Γ-point phonons, permittivity and Born charges with their ground state (5 atoms, 128 k-points, 128-point k-mesh for the density and further k-points of its own for the field's response): 19 s on 4 vCPUs (AMD EPYC).", "pydefect, finite-size charge corrections, 16 runs: 2 to 4 s each on 4 vCPUs, summing to 43 s.", "Its runs, timed or not, include those on the perfect crystal, and the semilocal search for the defect's structures."]}}